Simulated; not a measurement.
{"material": "amorphous Sc₀.₈Zr₀.₂O₁.₆ on 4H-SiC", "family": "amorphous insulators on GaN and silicon carbide", "design": {"channel": "4H-SiC", "host": "Sc", "guest": "Zr", "share": 0.2, "nitrogen": 0}, "what": "one periodic stack of partly crystallised Sc₀.₈Zr₀.₂O₁.₆ and 4H-SiC(0001), with two interfaces", "formula": "Sc32Zr8C120H24O76Si120", "method": "Quenched from the melt with the learned potential PET-MAD, and partly relaxed in r²SCAN with the channel's inner planes held. The barriers use this stack's line-up, HSE06 edges for the channel, and dielectric-dependent PBE0 edges for the vibrating glass. The channel is two mirrored halves, whose backs are capped with hydrogen and face each other across a gap.", "check_against_measurements": {"summary": "Barriers for holes were compared with 18 photoemission values from three groups, mostly of simple oxides on GaN. A change of insulator within one group's values was 0.63 eV off, against 1.03 eV for predicting no change, but among the metal oxides alone it was hardly better than predicting no change. Barriers for electrons failed the same check (1.6 eV off, no better than no change), and oxynitrides, the interface's own dipole and the other properties are unchecked.", "properties": {"barrier for holes": {"bar": "missed, with an error in a change of 0.63 eV, where 0.5 was allowed and predicting no change gives 1.03", "least_change_taken_as_resolved": "0.65 eV"}}, "failed": {"barrier for electrons": "an error in a change of 1.63 eV, against a bar of 0.50 and 1.60 for predicting no change"}}, "known_limit": "Against 12 measured cases on GaN and SiC, ten of this method's conduction edges were within about 0.8 eV, as often high as low. MgO's was about 3 eV too low, and that of an oxide of Al and Ti 1.5 eV too high. So a change in the barrier for electrons between insulators was no better than predicting none.", "caveats": ["By our own rule, a cell is partly crystallised if its cations' strongest Bragg peak is over half a perfect crystal's. Glassy ones have 0.15 to 0.4 of it, and some lie between.", "The hybrid's gaps of these glasses can miss those of real films by about 2 eV either way. Silica's is 9.9 eV against a measured 8.9 (Afanas'ev and Stesmans, 2000), and MgO's barriers on GaN are 2.3 eV for holes and 0.1 for electrons, against a measured 1.2 and 2.8 (Supardan and colleagues, 2019)."], "quench_ps": 13.8, "partly_crystallised": true, "strongest_bragg_peak_of_the_cations": 0.504, "barriers_ev": {"electrons": 0.82, "holes": 1.79}, "r2scan_gap_at_one_k_point_ev": 2.298, "largest_force_left_ev_angstrom": 0.11, "structure_from_learned_potential": {"lattice_angstrom": [[9.228, 5.328, 0.0], [-9.228, 5.328, 0.0], [0.0, 0.0, 46.386]], "sites_fractional": [["Si", 0.001, 0.5041, 0.5907], ["Si", 0.1671, 0.8384, 0.5924], ["Si", 0.0021, 0.0037, 0.5921], ["Si", 0.1671, 0.3379, 0.5905], ["Si", 0.3342, 0.6715, 0.5908], ["Si", 0.3338, 0.1701, 0.5916], ["Si", 0.4987, 0.502, 0.59], ["Si", 0.6673, 0.8372, 0.5895], ["Si", 0.5003, 0.0056, 0.5905], ["Si", 0.6667, 0.336, 0.5912], ["Si", 0.8363, 0.6695, 0.5907], ["Si", 0.8334, 0.1697, 0.5908], ["C", 0.1669, 0.6711, 0.5777], ["C", 0.3338, 0.0041, 0.5777], ["C", 0.1678, 0.1704, 0.5778], ["C", 0.3333, 0.5033, 0.577], ["C", 0.501, 0.8383, 0.5774], ["C", 0.5, 0.3356, 0.5776], ["C", 0.667, 0.6691, 0.5774], ["C", 0.8352, 0.0034, 0.5777], ["C", 0.6678, 0.1702, 0.5772], ["C", 0.8334, 0.5015, 0.5774], ["C", 0.001, 0.8374, 0.5777], ["C", 0.0, 0.3361, 0.5774], ["Si", 0.1665, 0.6676, 0.5369], ["Si", 0.3331, 0.0006, 0.5368], ["Si", 0.1669, 0.167, 0.5368], ["Si", 0.3331, 0.5004, 0.5364], ["Si", 0.4999, 0.8342, 0.5365], ["Si", 0.4998, 0.3333, 0.5366], ["Si", 0.6668, 0.667, 0.5365], ["Si", 0.834, 0.0006, 0.5366], ["Si", 0.6669, 0.1673, 0.5365], ["Si", 0.8334, 0.5001, 0.5366], ["Si", 0.0003, 0.8342, 0.5369], ["Si", 0.9999, 0.3337, 0.5366], ["C", 0.1667, 0.5, 0.5231], ["C", 0.3333, 0.8333, 0.5231], ["C", 0.1667, 1.0, 0.5231], ["C", 0.3333, 0.3333, 0.5231], ["C", 0.5, 0.6667, 0.5231], ["C", 0.5, 0.1667, 0.5231], ["C", 0.6667, 0.5, 0.5231], ["C", 0.8333, 0.8333, 0.5231], ["C", 0.6667, 1.0, 0.5231], ["C", 0.8333, 0.3333, 0.5231], ["C", 0.0, 0.6667, 0.5231], ["C", 0.0, 0.1667, 0.5231], ["Si", 0.1667, 0.5, 0.4822], ["Si", 0.3333, 0.8333, 0.4822], ["Si", 0.1667, 1.0, 0.4822], ["Si", 0.3333, 0.3333, 0.4822], ["Si", 0.5, 0.6667, 0.4822], ["Si", 0.5, 0.1667, 0.4822], ["Si", 0.6667, 0.5, 0.4822], ["Si", 0.8333, 0.8333, 0.4822], ["Si", 0.6667, 1.0, 0.4822], ["Si", 0.8333, 0.3333, 0.4822], ["Si", 0.0, 0.6667, 0.4822], ["Si", 0.0, 0.1667, 0.4822], ["C", 0.1667, 0.6667, 0.4686], ["C", 0.3333, 0.0, 0.4686], ["C", 0.1667, 0.1667, 0.4686], ["C", 0.3333, 0.5, 0.4686], ["C", 0.5, 0.8333, 0.4686], ["C", 0.5, 0.3333, 0.4686], ["C", 0.6667, 0.6667, 0.4686], ["C", 0.8333, 0.0, 0.4686], ["C", 0.6667, 0.1667, 0.4686], ["C", 0.8333, 0.5, 0.4686], ["C", 0.0, 0.8333, 0.4686], ["C", 0.0, 0.3333, 0.4686], ["Si", 0.1667, 0.6667, 0.4279], ["Si", 0.3333, 0.0, 0.4279], ["Si", 0.1667, 0.1667, 0.4279], ["Si", 0.3333, 0.5, 0.4279], ["Si", 0.5, 0.8333, 0.4279], ["Si", 0.5, 0.3333, 0.4279], ["Si", 0.6667, 0.6667, 0.4279], ["Si", 0.8333, 0.0, 0.4279], ["Si", 0.6667, 0.1667, 0.4279], ["Si", 0.8333, 0.5, 0.4279], ["Si", 0.0, 0.8333, 0.4279], ["Si", 0.0, 0.3333, 0.4279], ["C", 1.0, 0.5, 0.4145], ["C", 0.1667, 0.8333, 0.4145], ["C", 0.0, 0.0, 0.4145], ["C", 0.1667, 0.3333, 0.4145], ["C", 0.3333, 0.6667, 0.4145], ["C", 0.3333, 0.1667, 0.4145], ["C", 0.5, 0.5, 0.4145], ["C", 0.6667, 0.8333, 0.4145], ["C", 0.5, 1.0, 0.4145], ["C", 0.6667, 0.3333, 0.4145], ["C", 0.8333, 0.6667, 0.4145], ["C", 0.8333, 0.1667, 0.4145], ["Si", 1.0, 0.5, 0.3737], ["Si", 0.1667, 0.8333, 0.3737], ["Si", 0.0, 0.0, 0.3737], ["Si", 0.1667, 0.3333, 0.3737], ["Si", 0.3333, 0.6667, 0.3737], ["Si", 0.3333, 0.1667, 0.3737], ["Si", 0.5, 0.5, 0.3737], ["Si", 0.6667, 0.8333, 0.3737], ["Si", 0.5, 1.0, 0.3737], ["Si", 0.6667, 0.3333, 0.3737], ["Si", 0.8333, 0.6667, 0.3737], ["Si", 0.8333, 0.1667, 0.3737], ["C", 0.1667, 0.6667, 0.3601], ["C", 0.3333, 0.0, 0.3601], ["C", 0.1667, 0.1667, 0.3601], ["C", 0.3333, 0.5, 0.3601], ["C", 0.5, 0.8333, 0.3601], ["C", 0.5, 0.3333, 0.3601], ["C", 0.6667, 0.6667, 0.3601], ["C", 0.8333, 0.0, 0.3601], ["C", 0.6667, 0.1667, 0.3601], ["C", 0.8333, 0.5, 0.3601], ["C", 0.0, 0.8333, 0.3601], ["C", 0.0, 0.3333, 0.3601], ["H", 0.1667, 0.6667, 0.337], ["H", 0.3333, 0.0, 0.337], ["H", 0.1667, 0.1667, 0.337], ["H", 0.3333, 0.5, 0.337], ["H", 0.5, 0.8333, 0.337], ["H", 0.5, 0.3333, 0.337], ["H", 0.6667, 0.6667, 0.337], ["H", 0.8333, 0.0, 0.337], ["H", 0.6667, 0.1667, 0.337], ["H", 0.8333, 0.5, 0.337], ["H", 0.0, 0.8333, 0.337], ["H", 0.0, 0.3333, 0.337], ["Si", 0.0028, 0.5028, 1.0], ["Si", 0.1686, 0.832, 0.9971], ["Si", 0.9975, 0.9957, 0.9975], ["Si", 0.1624, 0.3344, 0.0004], ["Si", 0.3338, 0.6671, 0.0012], ["Si", 0.3329, 0.1669, 0.0071], ["Si", 0.4923, 0.5006, 0.9969], ["Si", 0.6692, 0.8369, 0.9984], ["Si", 0.5041, 0.0012, 0.9991], ["Si", 0.6643, 0.3343, 0.0013], ["Si", 0.8326, 0.6635, 0.9986], ["Si", 0.8337, 0.1711, 0.0005], ["C", 0.1682, 0.6692, 0.0136], ["C", 0.3349, 1.0, 0.0125], ["C", 0.1639, 0.1653, 0.0122], ["C", 0.3308, 0.4989, 0.0138], ["C", 0.5021, 0.8347, 0.0133], ["C", 0.4974, 0.337, 0.0132], ["C", 0.6635, 0.6652, 0.0115], ["C", 0.8351, 0.0024, 0.0128], ["C", 0.6649, 0.167, 0.0141], ["C", 0.8334, 0.5001, 0.0138], ["C", 0.0015, 0.8323, 0.012], ["C", 0.9995, 0.3347, 0.0144], ["Si", 0.1663, 0.667, 0.0541], ["Si", 0.3335, 0.9991, 0.0545], ["Si", 0.1652, 0.166, 0.0545], ["Si", 0.3332, 0.5003, 0.0543], ["Si", 0.5011, 0.8338, 0.0541], ["Si", 0.5001, 0.3351, 0.0548], ["Si", 0.6658, 0.6665, 0.0532], ["Si", 0.8334, 0.9998, 0.0537], ["Si", 0.6667, 0.1663, 0.0544], ["Si", 0.834, 0.5005, 0.0542], ["Si", 0.9999, 0.8325, 0.0532], ["Si", 0.9998, 0.3339, 0.0545], ["C", 0.1667, 0.5, 0.0677], ["C", 0.3333, 0.8333, 0.0677], ["C", 0.1667, 1.0, 0.0677], ["C", 0.3333, 0.3333, 0.0677], ["C", 0.5, 0.6667, 0.0677], ["C", 0.5, 0.1667, 0.0677], ["C", 0.6667, 0.5, 0.0677], ["C", 0.8333, 0.8333, 0.0677], ["C", 0.6667, 1.0, 0.0677], ["C", 0.8333, 0.3333, 0.0677], ["C", 0.0, 0.6667, 0.0677], ["C", 0.0, 0.1667, 0.0677], ["Si", 0.1667, 0.5, 0.1086], ["Si", 0.3333, 0.8333, 0.1086], ["Si", 0.1667, 1.0, 0.1086], ["Si", 0.3333, 0.3333, 0.1086], ["Si", 0.5, 0.6667, 0.1086], ["Si", 0.5, 0.1667, 0.1086], ["Si", 0.6667, 0.5, 0.1086], ["Si", 0.8333, 0.8333, 0.1086], ["Si", 0.6667, 1.0, 0.1086], ["Si", 0.8333, 0.3333, 0.1086], ["Si", 0.0, 0.6667, 0.1086], ["Si", 0.0, 0.1667, 0.1086], ["C", 0.1667, 0.6667, 0.1222], ["C", 0.3333, 0.0, 0.1222], ["C", 0.1667, 0.1667, 0.1222], ["C", 0.3333, 0.5, 0.1222], ["C", 0.5, 0.8333, 0.1222], ["C", 0.5, 0.3333, 0.1222], ["C", 0.6667, 0.6667, 0.1222], ["C", 0.8333, 0.0, 0.1222], ["C", 0.6667, 0.1667, 0.1222], ["C", 0.8333, 0.5, 0.1222], ["C", 0.0, 0.8333, 0.1222], ["C", 0.0, 0.3333, 0.1222], ["Si", 0.1667, 0.6667, 0.1629], ["Si", 0.3333, 0.0, 0.1629], ["Si", 0.1667, 0.1667, 0.1629], ["Si", 0.3333, 0.5, 0.1629], ["Si", 0.5, 0.8333, 0.1629], ["Si", 0.5, 0.3333, 0.1629], ["Si", 0.6667, 0.6667, 0.1629], ["Si", 0.8333, 0.0, 0.1629], ["Si", 0.6667, 0.1667, 0.1629], ["Si", 0.8333, 0.5, 0.1629], ["Si", 0.0, 0.8333, 0.1629], ["Si", 0.0, 0.3333, 0.1629], ["C", 1.0, 0.5, 0.1763], ["C", 0.1667, 0.8333, 0.1763], ["C", 0.0, 0.0, 0.1763], ["C", 0.1667, 0.3333, 0.1763], ["C", 0.3333, 0.6667, 0.1763], ["C", 0.3333, 0.1667, 0.1763], ["C", 0.5, 0.5, 0.1763], ["C", 0.6667, 0.8333, 0.1763], ["C", 0.5, 1.0, 0.1763], ["C", 0.6667, 0.3333, 0.1763], ["C", 0.8333, 0.6667, 0.1763], ["C", 0.8333, 0.1667, 0.1763], ["Si", 1.0, 0.5, 0.2171], ["Si", 0.1667, 0.8333, 0.2171], ["Si", 0.0, 0.0, 0.2171], ["Si", 0.1667, 0.3333, 0.2171], ["Si", 0.3333, 0.6667, 0.2171], ["Si", 0.3333, 0.1667, 0.2171], ["Si", 0.5, 0.5, 0.2171], ["Si", 0.6667, 0.8333, 0.2171], ["Si", 0.5, 1.0, 0.2171], ["Si", 0.6667, 0.3333, 0.2171], ["Si", 0.8333, 0.6667, 0.2171], ["Si", 0.8333, 0.1667, 0.2171], ["C", 0.1667, 0.6667, 0.2307], ["C", 0.3333, 0.0, 0.2307], ["C", 0.1667, 0.1667, 0.2307], ["C", 0.3333, 0.5, 0.2307], ["C", 0.5, 0.8333, 0.2307], ["C", 0.5, 0.3333, 0.2307], ["C", 0.6667, 0.6667, 0.2307], ["C", 0.8333, 0.0, 0.2307], ["C", 0.6667, 0.1667, 0.2307], ["C", 0.8333, 0.5, 0.2307], ["C", 0.0, 0.8333, 0.2307], ["C", 0.0, 0.3333, 0.2307], ["H", 0.1667, 0.6667, 0.2538], ["H", 0.3333, 0.0, 0.2538], ["H", 0.1667, 0.1667, 0.2538], ["H", 0.3333, 0.5, 0.2538], ["H", 0.5, 0.8333, 0.2538], ["H", 0.5, 0.3333, 0.2538], ["H", 0.6667, 0.6667, 0.2538], ["H", 0.8333, 0.0, 0.2538], ["H", 0.6667, 0.1667, 0.2538], ["H", 0.8333, 0.5, 0.2538], ["H", 0.0, 0.8333, 0.2538], ["H", 0.0, 0.3333, 0.2538], ["O", 0.91, 0.633, 0.8444], ["Sc", 0.4925, 0.1752, 0.6558], ["Sc", 0.0601, 0.1652, 0.7577], ["Zr", 0.6002, 0.7145, 0.8137], ["Sc", 0.1821, 0.5602, 0.6531], ["O", 0.5092, 0.0188, 0.6263], ["O", 0.986, 0.8489, 0.685], ["O", 0.326, 0.0195, 0.8131], ["O", 0.8999, 0.1754, 0.7871], ["O", 0.051, 0.9036, 0.7953], ["O", 0.1673, 0.3434, 0.6264], ["Sc", 0.6504, 0.5035, 0.7069], ["O", 0.3248, 0.1188, 0.7529], ["O", 0.9663, 0.9644, 0.7419], ["Zr", 0.8346, 0.8716, 0.7078], ["Sc", 0.8979, 0.7962, 0.8634], ["Sc", 0.0641, 0.1815, 0.8773], ["O", 0.663, 0.3289, 0.6267], ["O", 0.4946, 0.8693, 0.6818], ["Zr", 0.6471, 0.9836, 0.7666], ["O", 0.3366, 0.0384, 0.6849], ["O", 0.6843, 0.8534, 0.9628], ["O", 0.6536, 0.3362, 0.9668], ["O", 0.9917, 0.9874, 0.9626], ["O", 0.2676, 0.7669, 0.8525], ["Sc", 0.6738, 0.6671, 0.6452], ["O", 0.5276, 0.3603, 0.7363], ["O", 0.3362, 0.662, 0.9658], ["O", 0.8237, 0.0542, 0.8996], ["O", 0.8301, 0.023, 0.6769], ["O", 0.1367, 0.4339, 0.777], ["Zr", 0.3444, 0.8373, 0.712], ["O", 0.1676, 0.6889, 0.6839], ["Sc", 0.3338, 0.2057, 0.7129], ["O", 0.7589, 0.8344, 0.8434], ["O", 0.6652, 0.8363, 0.6259], ["O", 0.2513, 0.3184, 0.7346], ["O", 0.8216, 0.6799, 0.7319], ["O", 0.4854, 0.342, 0.6791], ["O", 0.9333, 0.2209, 0.8499], ["Sc", 0.3463, 0.8154, 0.9388], ["O", 0.8298, 0.6621, 0.9635], ["Zr", 0.997, 0.6683, 0.7086], ["Sc", 0.7539, 0.1855, 0.8774], ["Sc", 0.2242, 0.9176, 0.7732], ["O", 0.319, 0.6542, 0.7321], ["O", 0.1939, 0.2164, 0.792], ["O", 0.8257, 0.1863, 0.9654], ["Sc", 0.8009, 0.1719, 0.7087], ["O", 0.7125, 0.2209, 0.9161], ["O", 0.4851, 0.6766, 0.8558], ["Zr", 0.2881, 0.4778, 0.9383], ["Sc", 0.7818, 0.2072, 0.8197], ["O", 0.3344, 0.6723, 0.6255], ["O", 0.1742, 0.1763, 0.6753], ["Sc", 0.3343, 0.3616, 0.6548], ["O", 0.1425, 0.4963, 0.8399], ["O", 0.012, 0.0183, 0.6275], ["O", 0.3381, 0.1764, 0.6276], ["O", 0.7136, 0.3041, 0.8482], ["Sc", 0.1665, 0.4451, 0.716], ["Zr", 0.2879, 0.6043, 0.8707], ["Sc", 0.0045, 0.18, 0.6539], ["Sc", 0.1799, 0.0727, 0.8252], ["O", 0.5438, 0.3366, 0.7945], ["O", 0.7859, 0.7757, 0.8995], ["O", 0.0028, 0.4999, 0.9652], ["O", 0.6651, 0.6852, 0.6875], ["O", 0.6029, 0.0995, 0.7965], ["O", 1.0, 0.5005, 0.6263], ["O", 0.9822, 0.3413, 0.6757], ["Sc", 0.8339, 0.8195, 0.9413], ["O", 0.8317, 0.1665, 0.6265], ["O", 0.7208, 0.9714, 0.727], ["O", 0.727, 0.8565, 0.7806], ["O", 0.8776, 0.4256, 0.8012], ["O", 0.7212, 0.2159, 0.7452], ["O", 0.201, 0.2572, 0.8452], ["Sc", 0.4404, 0.9326, 0.8279], ["O", 0.198, 0.8371, 0.9628], ["O", 0.8309, 0.6657, 0.6256], ["O", 0.7277, 0.6327, 0.8009], ["O", 0.0678, 0.9944, 0.8637], ["Sc", 0.6856, 0.0312, 0.936], ["O", 0.0063, 0.5118, 0.7304], ["Sc", 0.3909, 0.3609, 0.7728], ["O", 0.4598, 0.4886, 0.9619], ["Sc", 0.1474, 0.9754, 0.6571], ["O", 0.4269, 0.546, 0.791], ["O", 0.6223, 0.0102, 0.8527], ["O", 0.8136, 0.5043, 0.685], ["Sc", 0.0809, 0.6362, 0.8263], ["O", 0.4979, 0.5039, 0.6258], ["Sc", 0.7291, 0.4597, 0.8206], ["Sc", 0.5374, 0.2, 0.7647], ["O", 0.2599, 0.6317, 0.9131], ["O", 0.2822, 0.484, 0.6786], ["Sc", 0.9311, 0.3692, 0.7628], ["O", 0.9843, 0.2563, 0.7304], ["O", 0.1536, 0.3339, 0.9652], ["O", 0.5072, 0.9894, 0.9638], ["O", 0.1609, 0.8243, 0.7326], ["Sc", 0.8339, 0.3772, 0.6548], ["Sc", 0.6598, 0.8629, 0.8797], ["Sc", 0.8189, 0.3629, 0.9463], ["O", 0.1676, 0.8533, 0.627], ["Sc", 0.3058, 0.6365, 0.7753], ["O", 0.4529, 0.9528, 0.7484], ["Sc", 0.1029, 0.3188, 0.8164], ["Sc", 0.8688, 0.7907, 0.7732], ["O", 0.1898, 0.7254, 0.7904], ["Zr", 0.6397, 0.9797, 0.6538], ["O", 0.2146, 0.3754, 0.9], ["O", 0.5275, 0.8755, 0.9115], ["O", 0.673, 0.176, 0.6739], ["O", 0.4853, 0.817, 0.7979]]}, "structure_after_r2scan": {"lattice_angstrom": [[9.228, 5.328, 0.0], [-9.228, 5.328, 0.0], [0.0, 0.0, 46.386]], "sites_fractional": [["Si", 0.0003, 0.5003, 0.5909], ["Si", 0.1667, 0.8343, 0.5922], ["Si", 0.0016, 0.9996, 0.5918], ["Si", 0.1665, 0.3337, 0.5906], ["Si", 0.3332, 0.6671, 0.591], ["Si", 0.3335, 0.1661, 0.5915], ["Si", 0.4976, 0.498, 0.59], ["Si", 0.6665, 0.8329, 0.5895], ["Si", 0.4999, 0.0014, 0.5905], ["Si", 0.6662, 0.3323, 0.5914], ["Si", 0.8359, 0.6664, 0.5907], ["Si", 0.8328, 0.1659, 0.5909], ["C", 0.1664, 0.6674, 0.5778], ["C", 0.3336, 0.0006, 0.5777], ["C", 0.1675, 0.1669, 0.5779], ["C", 0.3327, 0.4997, 0.5771], ["C", 0.5003, 0.8345, 0.5774], ["C", 0.4998, 0.3324, 0.5777], ["C", 0.6662, 0.6656, 0.5774], ["C", 0.8345, 0.9999, 0.5778], ["C", 0.6673, 0.1669, 0.5773], ["C", 0.8331, 0.4987, 0.5776], ["C", 0.0006, 0.8339, 0.5776], ["C", 0.9995, 0.3327, 0.5775], ["Si", 0.1663, 0.6669, 0.5369], ["Si", 0.3332, 0.0001, 0.5369], ["Si", 0.1669, 0.1665, 0.5369], ["Si", 0.3329, 0.4997, 0.5365], ["Si", 0.4997, 0.8335, 0.5366], ["Si", 0.4998, 0.3328, 0.5367], ["Si", 0.6665, 0.6664, 0.5365], ["Si", 0.8338, 0.0, 0.5367], ["Si", 0.6669, 0.1668, 0.5366], ["Si", 0.8333, 0.4996, 0.5368], ["Si", 0.0002, 0.8335, 0.5369], ["Si", 0.9998, 0.3331, 0.5367], ["C", 0.1667, 0.5, 0.5231], ["C", 0.3333, 0.8333, 0.5231], ["C", 0.1667, 1.0, 0.5231], ["C", 0.3333, 0.3333, 0.5231], ["C", 0.5, 0.6667, 0.5231], ["C", 0.5, 0.1667, 0.5231], ["C", 0.6667, 0.5, 0.5231], ["C", 0.8333, 0.8333, 0.5231], ["C", 0.6667, 1.0, 0.5231], ["C", 0.8333, 0.3333, 0.5231], ["C", 0.0, 0.6667, 0.5231], ["C", 0.0, 0.1667, 0.5231], ["Si", 0.1667, 0.5, 0.4822], ["Si", 0.3333, 0.8333, 0.4822], ["Si", 0.1667, 1.0, 0.4822], ["Si", 0.3333, 0.3333, 0.4822], ["Si", 0.5, 0.6667, 0.4822], ["Si", 0.5, 0.1667, 0.4822], ["Si", 0.6667, 0.5, 0.4822], ["Si", 0.8333, 0.8333, 0.4822], ["Si", 0.6667, 1.0, 0.4822], ["Si", 0.8333, 0.3333, 0.4822], ["Si", 0.0, 0.6667, 0.4822], ["Si", 0.0, 0.1667, 0.4822], ["C", 0.1667, 0.6667, 0.4686], ["C", 0.3333, 0.0, 0.4686], ["C", 0.1667, 0.1667, 0.4686], ["C", 0.3333, 0.5, 0.4686], ["C", 0.5, 0.8333, 0.4686], ["C", 0.5, 0.3333, 0.4686], ["C", 0.6667, 0.6667, 0.4686], ["C", 0.8333, 0.0, 0.4686], ["C", 0.6667, 0.1667, 0.4686], ["C", 0.8333, 0.5, 0.4686], ["C", 0.0, 0.8333, 0.4686], ["C", 0.0, 0.3333, 0.4686], ["Si", 0.1667, 0.6667, 0.4279], ["Si", 0.3333, 0.0, 0.4279], ["Si", 0.1667, 0.1667, 0.4279], ["Si", 0.3333, 0.5, 0.4279], ["Si", 0.5, 0.8333, 0.4279], ["Si", 0.5, 0.3333, 0.4279], ["Si", 0.6667, 0.6667, 0.4279], ["Si", 0.8333, 0.0, 0.4279], ["Si", 0.6667, 0.1667, 0.4279], ["Si", 0.8333, 0.5, 0.4279], ["Si", 0.0, 0.8333, 0.4279], ["Si", 0.0, 0.3333, 0.4279], ["C", 1.0, 0.5, 0.4145], ["C", 0.1667, 0.8333, 0.4145], ["C", 0.0, 0.0, 0.4145], ["C", 0.1667, 0.3333, 0.4145], ["C", 0.3333, 0.6667, 0.4145], ["C", 0.3333, 0.1667, 0.4145], ["C", 0.5, 0.5, 0.4145], ["C", 0.6667, 0.8333, 0.4145], ["C", 0.5, 1.0, 0.4145], ["C", 0.6667, 0.3333, 0.4145], ["C", 0.8333, 0.6667, 0.4145], ["C", 0.8333, 0.1667, 0.4145], ["Si", 1.0, 0.5, 0.3737], ["Si", 0.1667, 0.8333, 0.3737], ["Si", 0.0, 0.0, 0.3737], ["Si", 0.1667, 0.3333, 0.3737], ["Si", 0.3333, 0.6667, 0.3737], ["Si", 0.3333, 0.1667, 0.3737], ["Si", 0.5, 0.5, 0.3737], ["Si", 0.6667, 0.8333, 0.3737], ["Si", 0.5, 1.0, 0.3737], ["Si", 0.6667, 0.3333, 0.3737], ["Si", 0.8333, 0.6667, 0.3737], ["Si", 0.8333, 0.1667, 0.3737], ["C", 0.1667, 0.6667, 0.3601], ["C", 0.3333, 0.0, 0.3601], ["C", 0.1667, 0.1667, 0.3601], ["C", 0.3333, 0.5, 0.3601], ["C", 0.5, 0.8333, 0.3601], ["C", 0.5, 0.3333, 0.3601], ["C", 0.6667, 0.6667, 0.3601], ["C", 0.8333, 0.0, 0.3601], ["C", 0.6667, 0.1667, 0.3601], ["C", 0.8333, 0.5, 0.3601], ["C", 0.0, 0.8333, 0.3601], ["C", 0.0, 0.3333, 0.3601], ["H", 0.1667, 0.6667, 0.337], ["H", 0.3333, 0.0, 0.337], ["H", 0.1667, 0.1667, 0.337], ["H", 0.3333, 0.5, 0.337], ["H", 0.5, 0.8333, 0.337], ["H", 0.5, 0.3333, 0.337], ["H", 0.6667, 0.6667, 0.337], ["H", 0.8333, 0.0, 0.337], ["H", 0.6667, 0.1667, 0.337], ["H", 0.8333, 0.5, 0.337], ["H", 0.0, 0.8333, 0.337], ["H", 0.0, 0.3333, 0.337], ["Si", 0.0018, 0.5013, 0.9998], ["Si", 0.1686, 0.8308, 0.9971], ["Si", 0.9979, 0.9952, 0.9978], ["Si", 0.1623, 0.3333, 0.0005], ["Si", 0.3334, 0.6651, 0.0012], ["Si", 0.3331, 0.1661, 0.0068], ["Si", 0.493, 0.4992, 0.9973], ["Si", 0.6695, 0.8355, 0.9986], ["Si", 0.5036, 0.9994, 0.999], ["Si", 0.6642, 0.3328, 0.0011], ["Si", 0.8326, 0.6632, 0.9988], ["Si", 0.8334, 0.1699, 0.0006], ["C", 0.1678, 0.6677, 0.0135], ["C", 0.3347, 0.9993, 0.0124], ["C", 0.1642, 0.1646, 0.0124], ["C", 0.3309, 0.4977, 0.0139], ["C", 0.5017, 0.8331, 0.0132], ["C", 0.4978, 0.3357, 0.0133], ["C", 0.6639, 0.6646, 0.0117], ["C", 0.835, 0.0017, 0.0128], ["C", 0.6646, 0.1657, 0.014], ["C", 0.833, 0.4993, 0.0137], ["C", 0.0017, 0.8315, 0.0121], ["C", 0.9993, 0.3337, 0.0143], ["Si", 0.166, 0.6666, 0.0539], ["Si", 0.3335, 0.9991, 0.0544], ["Si", 0.1653, 0.1659, 0.0546], ["Si", 0.3331, 0.5, 0.0542], ["Si", 0.5011, 0.8335, 0.0539], ["Si", 0.5001, 0.3347, 0.0548], ["Si", 0.6656, 0.6663, 0.0532], ["Si", 0.8334, 0.9998, 0.0536], ["Si", 0.6665, 0.166, 0.0543], ["Si", 0.8339, 0.5002, 0.0541], ["Si", 0.0, 0.8322, 0.0532], ["Si", 0.9999, 0.3338, 0.0544], ["C", 0.1667, 0.5, 0.0677], ["C", 0.3333, 0.8333, 0.0677], ["C", 0.1667, 1.0, 0.0677], ["C", 0.3333, 0.3333, 0.0677], ["C", 0.5, 0.6667, 0.0677], ["C", 0.5, 0.1667, 0.0677], ["C", 0.6667, 0.5, 0.0677], ["C", 0.8333, 0.8333, 0.0677], ["C", 0.6667, 1.0, 0.0677], ["C", 0.8333, 0.3333, 0.0677], ["C", 0.0, 0.6667, 0.0677], ["C", 0.0, 0.1667, 0.0677], ["Si", 0.1667, 0.5, 0.1086], ["Si", 0.3333, 0.8333, 0.1086], ["Si", 0.1667, 1.0, 0.1086], ["Si", 0.3333, 0.3333, 0.1086], ["Si", 0.5, 0.6667, 0.1086], ["Si", 0.5, 0.1667, 0.1086], ["Si", 0.6667, 0.5, 0.1086], ["Si", 0.8333, 0.8333, 0.1086], ["Si", 0.6667, 1.0, 0.1086], ["Si", 0.8333, 0.3333, 0.1086], ["Si", 0.0, 0.6667, 0.1086], ["Si", 0.0, 0.1667, 0.1086], ["C", 0.1667, 0.6667, 0.1222], ["C", 0.3333, 0.0, 0.1222], ["C", 0.1667, 0.1667, 0.1222], ["C", 0.3333, 0.5, 0.1222], ["C", 0.5, 0.8333, 0.1222], ["C", 0.5, 0.3333, 0.1222], ["C", 0.6667, 0.6667, 0.1222], ["C", 0.8333, 0.0, 0.1222], ["C", 0.6667, 0.1667, 0.1222], ["C", 0.8333, 0.5, 0.1222], ["C", 0.0, 0.8333, 0.1222], ["C", 0.0, 0.3333, 0.1222], ["Si", 0.1667, 0.6667, 0.1629], ["Si", 0.3333, 0.0, 0.1629], ["Si", 0.1667, 0.1667, 0.1629], ["Si", 0.3333, 0.5, 0.1629], ["Si", 0.5, 0.8333, 0.1629], ["Si", 0.5, 0.3333, 0.1629], ["Si", 0.6667, 0.6667, 0.1629], ["Si", 0.8333, 0.0, 0.1629], ["Si", 0.6667, 0.1667, 0.1629], ["Si", 0.8333, 0.5, 0.1629], ["Si", 0.0, 0.8333, 0.1629], ["Si", 0.0, 0.3333, 0.1629], ["C", 1.0, 0.5, 0.1763], ["C", 0.1667, 0.8333, 0.1763], ["C", 0.0, 0.0, 0.1763], ["C", 0.1667, 0.3333, 0.1763], ["C", 0.3333, 0.6667, 0.1763], ["C", 0.3333, 0.1667, 0.1763], ["C", 0.5, 0.5, 0.1763], ["C", 0.6667, 0.8333, 0.1763], ["C", 0.5, 1.0, 0.1763], ["C", 0.6667, 0.3333, 0.1763], ["C", 0.8333, 0.6667, 0.1763], ["C", 0.8333, 0.1667, 0.1763], ["Si", 1.0, 0.5, 0.2171], ["Si", 0.1667, 0.8333, 0.2171], ["Si", 0.0, 0.0, 0.2171], ["Si", 0.1667, 0.3333, 0.2171], ["Si", 0.3333, 0.6667, 0.2171], ["Si", 0.3333, 0.1667, 0.2171], ["Si", 0.5, 0.5, 0.2171], ["Si", 0.6667, 0.8333, 0.2171], ["Si", 0.5, 1.0, 0.2171], ["Si", 0.6667, 0.3333, 0.2171], ["Si", 0.8333, 0.6667, 0.2171], ["Si", 0.8333, 0.1667, 0.2171], ["C", 0.1667, 0.6667, 0.2307], ["C", 0.3333, 0.0, 0.2307], ["C", 0.1667, 0.1667, 0.2307], ["C", 0.3333, 0.5, 0.2307], ["C", 0.5, 0.8333, 0.2307], ["C", 0.5, 0.3333, 0.2307], ["C", 0.6667, 0.6667, 0.2307], ["C", 0.8333, 0.0, 0.2307], ["C", 0.6667, 0.1667, 0.2307], ["C", 0.8333, 0.5, 0.2307], ["C", 0.0, 0.8333, 0.2307], ["C", 0.0, 0.3333, 0.2307], ["H", 0.1667, 0.6667, 0.2538], ["H", 0.3333, 0.0, 0.2538], ["H", 0.1667, 0.1667, 0.2538], ["H", 0.3333, 0.5, 0.2538], ["H", 0.5, 0.8333, 0.2538], ["H", 0.5, 0.3333, 0.2538], ["H", 0.6667, 0.6667, 0.2538], ["H", 0.8333, 0.0, 0.2538], ["H", 0.6667, 0.1667, 0.2538], ["H", 0.8333, 0.5, 0.2538], ["H", 0.0, 0.8333, 0.2538], ["H", 0.0, 0.3333, 0.2538], ["O", 0.9111, 0.6163, 0.8453], ["Sc", 0.4913, 0.1645, 0.6555], ["Sc", 0.0583, 0.1478, 0.7581], ["Zr", 0.5996, 0.6957, 0.814], ["Sc", 0.1811, 0.5453, 0.6527], ["O", 0.5083, 0.0104, 0.6264], ["O", 0.9859, 0.8344, 0.685], ["O", 0.3253, 0.0013, 0.8135], ["O", 0.9027, 0.1577, 0.7878], ["O", 0.0503, 0.8841, 0.7959], ["O", 0.1661, 0.336, 0.6266], ["Sc", 0.6497, 0.4878, 0.7068], ["O", 0.3271, 0.1027, 0.7532], ["O", 0.9667, 0.947, 0.7423], ["Zr", 0.8344, 0.8551, 0.7077], ["Sc", 0.8955, 0.7799, 0.8635], ["Sc", 0.0655, 0.1666, 0.8775], ["O", 0.6625, 0.323, 0.6269], ["O", 0.4959, 0.8568, 0.6821], ["Zr", 0.6435, 0.9626, 0.7667], ["O", 0.3344, 0.0266, 0.6844], ["O", 0.687, 0.8511, 0.9629], ["O", 0.6542, 0.3326, 0.9666], ["O", 0.9939, 0.9868, 0.9629], ["O", 0.2703, 0.7513, 0.8532], ["Sc", 0.671, 0.6591, 0.6452], ["O", 0.5294, 0.3434, 0.7367], ["O", 0.3374, 0.6586, 0.9657], ["O", 0.825, 0.0409, 0.9006], ["O", 0.8279, 0.0094, 0.6769], ["O", 0.1361, 0.4146, 0.7768], ["Zr", 0.3423, 0.8166, 0.7119], ["O", 0.1669, 0.671, 0.6843], ["Sc", 0.3342, 0.1902, 0.7129], ["O", 0.758, 0.8201, 0.8436], ["O", 0.6638, 0.8289, 0.6258], ["O", 0.2508, 0.3008, 0.7349], ["O", 0.8204, 0.6635, 0.732], ["O", 0.4834, 0.3292, 0.6794], ["O", 0.9355, 0.206, 0.8504], ["Sc", 0.3454, 0.8107, 0.9387], ["O", 0.8304, 0.6631, 0.9637], ["Zr", 0.9957, 0.6517, 0.7086], ["Sc", 0.7561, 0.1719, 0.8776], ["Sc", 0.2235, 0.8998, 0.7731], ["O", 0.3171, 0.6346, 0.7324], ["O", 0.194, 0.1977, 0.7923], ["O", 0.8253, 0.1847, 0.9655], ["Sc", 0.7993, 0.1544, 0.7089], ["O", 0.7152, 0.2134, 0.9157], ["O", 0.4862, 0.6583, 0.8569], ["Zr", 0.2918, 0.4746, 0.9386], ["Sc", 0.7821, 0.1881, 0.8199], ["O", 0.3333, 0.6644, 0.6257], ["O", 0.1717, 0.1646, 0.6753], ["Sc", 0.3335, 0.3494, 0.6546], ["O", 0.146, 0.4829, 0.8392], ["O", 0.0106, 0.01, 0.6273], ["O", 0.3376, 0.1695, 0.6276], ["O", 0.7157, 0.2879, 0.8485], ["Sc", 0.1661, 0.4274, 0.7157], ["Zr", 0.2879, 0.5829, 0.8715], ["Sc", 0.0028, 0.1679, 0.6537], ["Sc", 0.179, 0.0546, 0.8252], ["O", 0.5447, 0.3181, 0.795], ["O", 0.785, 0.7623, 0.8997], ["O", 0.0003, 0.497, 0.965], ["O", 0.6646, 0.6707, 0.6877], ["O", 0.6024, 0.0795, 0.7969], ["O", 0.999, 0.4928, 0.6265], ["O", 0.9838, 0.3297, 0.6759], ["Sc", 0.8377, 0.8195, 0.9413], ["O", 0.8307, 0.161, 0.6268], ["O", 0.7218, 0.9541, 0.7274], ["O", 0.7245, 0.8362, 0.7807], ["O", 0.8721, 0.4013, 0.801], ["O", 0.7207, 0.195, 0.7457], ["O", 0.202, 0.2414, 0.8455], ["Sc", 0.4414, 0.9159, 0.8282], ["O", 0.1985, 0.8349, 0.9628], ["O", 0.8299, 0.6633, 0.6257], ["O", 0.7294, 0.6162, 0.8017], ["O", 0.0656, 0.9789, 0.864], ["Sc", 0.6858, 0.0252, 0.9365], ["O", 0.0032, 0.4957, 0.731], ["Sc", 0.3913, 0.3417, 0.773], ["O", 0.4617, 0.4856, 0.9623], ["Sc", 0.145, 0.9641, 0.6568], ["O", 0.4256, 0.526, 0.7917], ["O", 0.6243, 0.9955, 0.8531], ["O", 0.8128, 0.4879, 0.6852], ["Sc", 0.0887, 0.6293, 0.8277], ["O", 0.496, 0.4971, 0.6259], ["Sc", 0.7311, 0.4414, 0.821], ["Sc", 0.5391, 0.183, 0.7649], ["O", 0.2627, 0.6262, 0.9132], ["O", 0.2833, 0.4718, 0.6786], ["Sc", 0.9305, 0.352, 0.7629], ["O", 0.9834, 0.2391, 0.7303], ["O", 0.1549, 0.3316, 0.9652], ["O", 0.5068, 0.9859, 0.9637], ["O", 0.1603, 0.8069, 0.7327], ["Sc", 0.8332, 0.3626, 0.6545], ["Sc", 0.6597, 0.849, 0.8802], ["Sc", 0.8183, 0.3582, 0.9457], ["O", 0.1679, 0.8459, 0.6268], ["Sc", 0.305, 0.6175, 0.7757], ["O", 0.4498, 0.9303, 0.7489], ["Sc", 0.1039, 0.3026, 0.8166], ["Sc", 0.8676, 0.7722, 0.7732], ["O", 0.1913, 0.7086, 0.7908], ["Zr", 0.6376, 0.9694, 0.6536], ["O", 0.2194, 0.3732, 0.8994], ["O", 0.5297, 0.8701, 0.9119], ["O", 0.6717, 0.1643, 0.6742], ["O", 0.4845, 0.7975, 0.7987]]}, "definitions": "The barrier for holes is the channel's valence edge less the insulator's, and that for electrons is the insulator's conduction edge less the channel's. By our own rule, the glass's valence edge passes over one filled level for every 20 anions, which in oxides usually puts it 0.2 to 0.7 eV under the highest, and with nitrogen can put it further. Its conduction edge passes over up to as many empty levels that are spread over fewer than ten atoms.", "run_times": ["r²SCAN and HSE06 on the channel's crystal (8 atoms): 8 s on 16 vCPUs (Intel Xeon).", "melt, quench and vibrations of the glass with PET-MAD, 6 runs (104 atoms): 4,457 to 4,699 s each on 4 vCPUs (AMD EPYC).", "r²SCAN relaxation of the glass in the DFT code, 6 runs (104 atoms): 127 to 470 s each on 16 vCPUs (AMD EPYC, Intel Xeon).", "levels of the glass in the DFT code, once with HSE06 and twice with dielectric-dependent PBE0, 6 runs (104 atoms): 220 to 714 s each on 16 vCPUs (AMD EPYC, Intel Xeon).", "melt and quench of the insulator on the channel with PET-MAD, 10 runs (284 atoms): 745 to 1,424 s each on 16 vCPUs (AMD EPYC, Intel Xeon).", "r²SCAN relaxation of the stack in the DFT code, 10 runs (380 atoms): 248 to 356 s each on 16 vCPUs (AMD EPYC, Intel Xeon)."]}